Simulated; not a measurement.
{"formula": "MnNi5Al4", "space_group": "P4/mmm", "property": "magnetic moments under pressure", "method": {"name": "r²SCAN, from cells of slightly less and more volume with the shape and atoms relaxed, at 0 K", "program": "dft", "known_error": "In our tests of r²SCAN on three strongly magnetic metals, the net moment's fall with pressure was within 12% of the measured one in two of them, but three times too small in YFe₂, and in 29 crystals whose d ln m/d ln V was 1 or more, another meta-GGA found no magnetic order in half, and typically differed by a factor of two in the rest."}, "notes": ["The remaining notes are on the crystal's structure and ground state.", "r²SCAN can give a metal moments that are too large, or that the real one lacks, and can choose the wrong order."], "caution": "The crystal's structure or ground state is in some doubt; see the notes after the results.", "structure": {"cell": {"a": 2.87, "c": 14.404}, "sites": [["Mn", "1a", 0, 0, 0], ["Ni", "1d", 0.5, 0.5, 0.5], ["Ni", "2h", 0.5, 0.5, 0.1042], ["Ni", "2h", 0.5, 0.5, 0.3021], ["Al", "2g", 0, 0, 0.2025], ["Al", "2g", 0, 0, 0.401]], "relaxed_in": "r²SCAN", "starting_structure": "a calculated one from the Alexandria database"}, "values": {"log_moment_slope_with_log_volume": 0.57, "hydrostatic_bulk_modulus_GPa": 170}, "ground_state": {"method": "r²SCAN", "program": "dft", "energy_above_hull_meV_per_atom": 19, "magnetic_order": "ferromagnetic", "kind_of_order_is_decided_in_this_method": false}, "notes_on_the_results": {"notes": ["With 2% less and more volume (steps of 0.02 in ln V), and the shape and atoms relaxed, in the same magnetic order, the pressure changes by +3.54 and −3.24 GPa, which is a bulk modulus of 170 GPa. Each 1% of volume changes a by 0.31% and c by 0.37%.", "The integral of the spin density's size, which is 0.54 μB per atom, changes by −1.17% when squeezed and by +1.10% when stretched, so d ln m/d ln V is 0.57. The net moment changes by −0.064 and +0.063 μB per formula unit.", "The remaining notes are on the crystal's structure and ground state.", "The magnetic order is undecided, since the lowest states are too close to rank with confidence."]}, "run_times": {"this_property": ["r²SCAN relaxation in a fixed cell, 7 runs (10 atoms, 864 k-points, spin-polarised): from 16 s (1 step) to 30 s (4 steps) on 16 vCPUs (AMD EPYC), summing to 2.4 min."]}}